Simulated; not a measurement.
{"formula": "Ca7Ni4Si13", "space_group": "P4/m", "property": "optical response and colour of a metal", "method": {"name": "r²SCAN", "program": "dft", "known_error": "In our tests on 21 metals, its reflectance near 633 nm missed the measured one by 4 percentage points in the median, but by 19 to 28 in copper, TiN and AuAl₂, and in an earlier test by 38 in VN."}, "notes": ["The spectrum is that of independent particles, without local fields or spin–orbit coupling. The free electrons' damping isn't calculated, but taken as 0.1 eV. The transitions between bands are smeared by 0.1 eV, and their lifetimes, which would smooth peaks and dips, are left out.", "A reflectance is a flat surface's at normal incidence, and the colour is that of its mirror reflection in daylight. They and ε are means over polarisations. The film is free-standing and has that mean ε, and the sunlight is AM1.5G. The sphere is far smaller than the wavelength, and a value for a range is a mean over photon energy.", "The lowest plasmon is taken as the first energy at which ε₁ rises through zero with an ε₂ under 2, or under 5 if that zero is sharp. The strongest peak of energy loss can lie far higher. Over 8 eV ε₁ often grazes zero, so the plasmon can be many eV wide, and another zero could have counted. Its energy hasn't been tested against measurement."], "structure": {"cell": {"a": 9.96, "c": 4.24}, "sites": [["Ca", "1a", 0, 0, 0], ["Ca", "2f", 0, 0.5, 0.5], ["Ca", "4k", 0.3311, 0.3363, 0.5], ["Ni", "4j", 0.1128, 0.2791, 0], ["Si", "1c", 0.5, 0.5, 0], ["Si", "4j", 0.1172, 0.7164, 0], ["Si", "4j", 0.2119, 0.4967, 0], ["Si", "4k", 0.0652, 0.1889, 0.5]], "relaxed_in": "r²SCAN", "starting_structure": "a guess, made by putting other elements into another crystal's structure, and relaxing or resizing it with learned potentials"}, "values": {"unscreened_plasma_energy_of_free_electrons_eV": 2.52, "least_unscreened_plasma_energy_over_polarisations_eV": 1.76, "polarisation_of_plasmon_and_onset": "along c", "lowest_plasmon_eV": 15.91, "interband_onset_eV": null, "reflectance_percent": {"450 nm": 51, "550 nm": 53, "633 nm": 53, "650 nm": 53}, "permittivity_at_633_nm": {"ε1": 3.1, "ε2": 25}, "interband_ε2": {"0.5 eV": 38, "0.75 eV": 33, "1 eV": 30, "1.25 eV": 27, "1.5 eV": 24, "2 eV": 24, "3 eV": 14, "5 eV": 8.5}, "colour_CIELAB": {"L*": 78, "a*": -1, "b*": 2, "C*": 2}, "sunlight_absorbed_by_an_opaque_piece_percent": 46, "daylight_through_a_10_nm_film_percent": 21, "width_of_hyperbolic_range_eV": 0.0, "absorption_of_a_small_sphere_in_water_um2_per_um3": {"400 to 700 nm": 14, "700 to 1350 nm": 5.2}, "mean_interband_ε2_from_800_to_2500_nm": 30}, "ground_state": {"method": "r²SCAN", "program": "dft", "energy_above_hull_meV_per_atom": 109, "magnetic_order": "none"}, "notes_on_the_results": {"notes": ["The free electrons' plasma energy is 2.52 eV (1.8 across c and 3.6 along c). The plasmon is given for light polarised along c, where the crystal conducts best. That polarisation's ε₁ first rises through zero at 1.17 eV, but with an ε₂ of 15 that is too damped to count as a plasmon. The lowest zero that is sharp, or has little loss, is the plasmon at 15.91 eV.", "For light polarised along c, the ε₂ of the transitions between bands is already over 1 at 0.3 eV, the lowest energy that is looked at, so no onset is given. A clear window, in which it stays under 1 just above the plasmon, is looked for only where the plasmon lies under 5 eV.", "At 633 nm, by axis, ε is 2.0 + 31i across c and 5.2 + 13i along c. Depending on the polarisation, it reflects 59% across c and 41% along c, a contrast of 19 points by the unrounded values.", "The absorption of a small sphere of it in water has no strong, clear peak between 0.5 and 5 eV, but rises to 63 μm² per μm³ by 5 eV. The sphere's plasmon needs ε₁ near −3.5 and a small ε₂.", "From 2.03 eV to 4.60 eV, ε₁ is negative for one polarisation and positive for another, and that is the widest of several such stretches. But to count as hyperbolic it has to be larger in size than ε₂ in both, and no such range is 0.05 eV wide. Within that stretch it comes nearest at 2.52 eV, where ε is −4.1 + 18i across c and 5.0 + 16i along c."]}, "run_times": {"this_property": ["r²SCAN single point with independent-particle optics (24 atoms, 126 k-points, 63-point k-mesh for the optics, 279 bands, k·p interpolation between the k-points): 30 s on 16 vCPUs (AMD EPYC)."]}}